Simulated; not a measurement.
{"reaction": "AlCl3 + NH3 → AlCl2(NH2) + HCl", "what": "Exchange of Cl in aluminium trichloride with NH3, in the gas", "ligands": {"NH2": "amido"}, "about": "Each species is calculated as one uncharged molecule in vacuum, in its lowest form found, whatever its form in a real solid, liquid or vapour. Molecules are chosen to fill series, and some have never been made.", "series": ["Exchange of Cl in MCl3 with NH3, in the gas", "Exchange of X in AlX3 with NH3, in the gas", "Exchange of Cl in AlClZ2 with NH3, in the gas", "Exchange of Cl in AlCl3 with a co-reactant, in the gas"], "method": {"program": "The DFT code, in Gaussian basis sets, with all electrons and scalar relativity (X2C).", "structures": "Shapes, conformers and spins were searched with the learned potential OrbMol-v2. The lowest few of each spin were then relaxed in PBE0-D3(BJ), which also gave the harmonic vibrations. That used x2c-TZVPPall on C and H, and the energies' basis on other atoms.", "energies": "Single points on those structures, each with a search for lower electronic states, in x2c-TZVPPall (quadruple zeta from K on) with added diffuse functions, and with no counterpoise correction. Open shells are unrestricted, and so is a singlet where that lowers it. Each species has the spin that is lowest in ωB97M-V, which is the main method. ωB97M(2) is a double hybrid.", "CCSD(T)": "On restricted Hartree–Fock orbitals, in x2c-TZVPPall, plus MP2's change on going to x2c-QZVPPall with added diffuse functions. Hf to Hg instead have cc-pwCVTZ-PP and cc-pwCVQZ-PP, with core potentials. The valence is correlated, with any shells just under it, and the rest is frozen. It isn't extrapolated to a complete basis.", "thermal_terms": "An ideal gas at 1 bar, of rigid rotors with PBE0-D3(BJ)'s unscaled harmonic vibrations. The entropy of modes under about 100 cm⁻¹ is damped by Grimme's formula. Only one conformer counts, so entropies and free energies of floppy molecules are rough. All the methods share these terms, and the spin–orbit shift.", "charges_and_bond_orders": "Intrinsic charges and spin populations come from the DFT code's own form of intrinsic atomic orbitals, and bond orders are Wiberg–Mayer indices in similar orbitals.", "spin_orbit_coupling": "Only degenerate radicals' first-order lowering is counted, from their PBE0 orbitals, or for a free atom from the DFT code's built-in PBE atom."}, "check_against_measurements": "This reaction counts as unchecked, as the check had too few cases like it. On 30 measured exchange enthalpies (nearly all the mean, per ligand, of replacing all of a centre's halides, methyls or hydrides with HF or water), ωB97M-V is off by a mean of 5 kJ/mol (11%), and passes the marks that were set beforehand.", "check_of_the_search": "Of 139 random reactions that were searched again, with 2.5 times the effort and other random starts, 0 of 263 species and 2 of 32 saddles came out over 4 kJ/mol lower. The largest fall in a barrier was 41 kJ/mol (13%). The reaction enthalpies moved by a mean of 0.1 kJ/mol (0.04%). That leaves out 1 whose repeat hadn't ended.", "products_less_reactants": {"enthalpy_at_298_K_kJ_per_mol": {"ωB97M-V": 49.7, "PBE0-D3(BJ)": 52.4, "r²SCAN-D4": 51.7, "ωB97M(2)": 49.2, "CCSD(T)": 49.7}, "agreement": "The 5 values agree on its sign. They span 3 kJ/mol, or 7% of ωB97M-V's.", "its_parts_kJ_per_mol": {"ωB97M-V electronic energy": 58.3, "spin–orbit shift": 0.0, "PBE0-D3(BJ) zero-point energy": -8.8, "heating to 298 K": 0.2}, "PBE0-D3(BJ)_entropy_at_298_K_J_per_mol_K": 4, "ωB97M-V_Gibbs_energy_at_1_bar_kJ_per_mol": {"298 K": 49, "500 K": 47, "700 K": 45}, "D3(BJ)_dispersion's_part_of_PBE0's_value_kJ_per_mol": 0.2}, "barrier": {"path": "One step, in the reactant's spin, in which one molecule of the co-reactant binds to the centre, and passes a hydrogen to the leaving ligand's donor atom. No other mechanism was searched, and one may be faster. Any complex of the two reactants isn't calculated here. Where a Lewis acid meets a base such as NH3 or H2O, the barrier from their complex can be higher by 100 kJ/mol or more.", "no_result": "In 48 tries the learned potential OrbMol-v2 found no saddle point that joins these reactants and products. That doesn't show that there is none."}, "species": [{"species": "AlCl3", "name": "aluminium trichloride", "formula": "AlCl3", "spin": "singlet", "starts_relaxed": {"by the learned potential": 16, "by DFT, until clearly higher": 3}, "in_PBE0-D3(BJ)": {"bonds_to_the_centre": [{"ligand": "Cl", "count": 3, "distances_Å": {"Al–Cl": 2.068}, "bond_order": 0.96, "relaxed_force_constant_N_per_m": 283, "ligand's_intrinsic_charge_e": -0.35}], "angles_degrees": {"Cl–Al–Cl": [120]}, "centre's_charge_e": {"intrinsic": 1.05, "Bader": 2.4}, "dipole_moment_D": 0.0, "highest_filled_level_eV": -9.4, "orbital_gap_eV": 7.9, "zero_point_energy_kJ_per_mol": 12.7, "entropy_at_298_K_J_per_mol_K": 313, "strongest_harmonic_infrared_bands_[cm⁻¹,km/mol]": [[143, 14], [202, 31], [624, 345]], "atoms_Å": "Al 0.000 0.000 0.000; Cl 0.428 1.221 -1.613; Cl 1.444 -0.356 1.436; Cl -1.870 -0.864 0.178"}}, {"species": "NH3", "name": "ammonia", "formula": "H3N", "smiles": "N", "spin": "singlet"}, {"species": "AlCl2(NH2)", "name": "amidodichloroaluminium", "formula": "H2AlCl2N", "spin": "singlet", "starts_relaxed": {"by the learned potential": 24, "by DFT, until clearly higher": 3}, "in_PBE0-D3(BJ)": {"bonds_to_the_centre": [{"ligand": "Cl", "count": 2, "distances_Å": {"Al–Cl": 2.081}, "bond_order": 0.94, "relaxed_force_constant_N_per_m": 270, "ligand's_intrinsic_charge_e": -0.37}, {"ligand": "NH2", "count": 1, "distances_Å": {"Al–N": 1.746}, "bond_order": 0.94, "relaxed_force_constant_N_per_m": 431, "ligand's_intrinsic_charge_e": -0.39}], "angles_degrees": {"Cl–Al–Cl": [120], "Cl–Al–N": [120]}, "centre's_charge_e": {"intrinsic": 1.13, "Bader": 2.42}, "dipole_moment_D": 2.25, "highest_filled_level_eV": -8.08, "orbital_gap_eV": 7.06, "zero_point_energy_kJ_per_mol": 76.6, "entropy_at_298_K_J_per_mol_K": 323, "strongest_harmonic_infrared_bands_[cm⁻¹,km/mol]": [[393, 144], [579, 68], [711, 183], [871, 128], [1558, 55]], "atoms_Å": "Al 0.000 0.000 0.000; Cl -0.448 1.103 -1.706; Cl 1.855 -0.925 0.185; N -1.181 -0.150 1.277; H -2.096 0.267 1.260; H -1.037 -0.666 2.128"}}, {"species": "HCl", "name": "hydrogen chloride", "formula": "HCl", "smiles": "Cl", "spin": "singlet"}], "run_times": ["search over shapes, conformers and spins, with the learned potential OrbMol-v2, 4 runs (2 to 6 atoms): 9 to 26 s each on 4 vCPUs (AMD EPYC).", "PBE0-D3(BJ) relaxations and vibrations, in the DFT code, 4 runs (2 to 6 atoms): 4 to 92 s each on 4 vCPUs (AMD EPYC).", "single points in four functionals, with PBE0's charges and bond orders, in the DFT code, 4 runs (2 to 6 atoms): 8 to 37 s each on 4 vCPUs (AMD EPYC).", "CCSD(T) in a triple-zeta basis, and MP2 in a quadruple-zeta one, in the DFT code, 2 runs (4 to 6 atoms): 6 to 8 s each on 8 vCPUs (AMD EPYC).", "CCSD(T) in a triple-zeta basis, and MP2 in a quadruple-zeta one, in the DFT code, 2 runs (2 to 4 atoms): 3 s each on 4 vCPUs (AMD EPYC).", "search for the saddle point, with the learned potential OrbMol-v2 (8 atoms): 260 s on 4 vCPUs (AMD EPYC)."]}